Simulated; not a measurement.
{"formula": "Ti2RhIrAs2", "space_group": "Pm", "property": "point defect", "of": {"defect": "Ge on As's site", "site": ["As", "1b", 0.6247, 0.5, 0.375]}, "method": {"name": "r²SCAN supercell at one k-point, searched from several starting structures in PBEsol, corrected for its size, and set against HSE06's band edges", "program": "VASP 6.6.1, with our DFT code for the band edges and the permittivity, and pydefect 0.10.1 for the correction", "known_error": "Twenty-four acceptors' levels were 0.26 eV from measured ones on average, and mostly too deep; formation energies were 0.5 eV off for Schottky and Frenkel pairs, nearly all in halides, and a like calculation of neutral oxygen vacancies was 0.8 eV off."}, "notes": ["This method can miss carriers that trap themselves on low-spin Co in its oxides, so it may miss one on Ir and Rh here, and a shallow level may in truth be deep.", "Only the nearest neighbours are listed, so longer bonds may be left out.", "The remaining notes are on the crystal's structure and ground state.", "The gap in r²SCAN is typically 20 to 30% too narrow, by our tests."], "values": {"host_band_gap_eV": 1.73, "stable_charges": [0, -1], "transition_levels": [{"charges": "0/-1", "above_valence_band_eV": 0.02, "below_conduction_band_eV": 1.71, "kind": "shallow acceptor"}], "formation_energy_with_fermi_level_at_valence_band_top_eV": {"0": 0.33, "-1": 0.35}, "formation_energy_with_fermi_level_in_mid_gap_eV": -0.51, "growth_for_these_energies": {"favours_the_defect": "most", "chemical_potentials_from_elements_at_0_K_eV": {"Ge": -0.2, "As": -0.74}, "in_equilibrium_with": ["solid TiIrAs (structure by analogy)", "solid TiRhGe from the Materials Project"]}}, "structure": {"cell": {"a": 7.2, "b": 4.158, "c": 13.784, "beta": 100.03}, "sites": [["Ti", "1a", 0, 0, 0], ["Ti", "1a", 0.2481, 0, 0.7498], ["Ti", "1a", 0.4985, 0, 0.5006], ["Ti", "1a", 0.7496, 0, 0.2486], ["Ti", "1b", 0.0017, 0.5, 0.5008], ["Ti", "1b", 0.2491, 0.5, 0.2484], ["Ti", "1b", 0.4999, 0.5, 0.0008], ["Ti", "1b", 0.7517, 0.5, 0.751], ["Rh", "1a", 0.187, 0, 0.5628], ["Rh", "1a", 0.6875, 0, 0.0615], ["Rh", "1a", 0.9373, 0, 0.8132], ["Rh", "1b", 0.1865, 0.5, 0.0616], ["Ir", "1a", 0.4375, 0, 0.3124], ["Ir", "1b", 0.4377, 0.5, 0.813], ["Ir", "1b", 0.688, 0.5, 0.5627], ["Ir", "1b", 0.9373, 0.5, 0.3127], ["As", "1a", 0.1251, 0, 0.3755], ["As", "1a", 0.3745, 0, 0.1239], ["As", "1a", 0.6256, 0, 0.8752], ["As", "1a", 0.8759, 0, 0.6259], ["As", "1b", 0.1239, 0.5, 0.875], ["As", "1b", 0.374, 0.5, 0.625], ["As", "1b", 0.6247, 0.5, 0.375], ["As", "1b", 0.8744, 0.5, 0.1241]], "relaxed_in": "r²SCAN", "starting_structure": "a calculated one from the Open Quantum Materials Database"}, "ground_state": {"method": "r²SCAN", "program": "our DFT code", "energy_above_hull_meV_per_atom": 0, "magnetic_order": "none"}, "notes_on_the_results": {"notes": ["Charges from +1 to −1 were calculated, in a supercell of 96 atoms whose images lie 11.0 Å apart. There, at one mean-value k-point, away from Γ, VASP relaxed nine defect structures with PBEsol, and then, with r²SCAN, the best at each charge that the defect held. A relaxation stops, often at its first step in the second functional, once it is predicted to gain under 4 meV more in the first or 8 meV in the second, and that gain is counted. One that runs out of steps may have up to 50 meV left. The size correction (after Kumagai and Oba) uses a static permittivity of 24. Of three sites it is on the one that is lowest at a charge of −1, by 0.19 and 0.19 eV in PBEsol. Its other charges were started only there, and on another site its levels may differ. Of the eight sites that As has, only three were calculated.", "Aligned by the mean electrostatic potential, HSE06's valence-band top lies 0.23 eV below r²SCAN's, and its conduction-band bottom 0.38 eV above r²SCAN's, whose gap is 1.12 eV with the supercell's settings. These values leave out spin–orbit coupling, which narrows the ground state's gap by 0.10 eV. Unless it is said below, a deep level stays put while those edges move, so its depth changes by that edge's shift.", "The level (0/−1) is shallow: no deeper state of its hole was found by a search that began in PBEsol, and a hydrogen-like model with a calculated band mass of 0.85 free-electron masses binds it by roughly 0.02 eV.", "At a charge of −1, it has 4 Ir at 2.56 Å and 6 Ti at 2.93 Å, where As had 4 Ir at 2.55 Å and 6 Ti at 2.95 Å.", "With the Fermi level less than 1.37 eV below the conduction-band bottom its energy is below zero, so it would form until it had pushed the Fermi level back."]}, "run_times": {"this_property": ["Our DFT code, r²SCAN single point (24 atoms, 30 k-points): 29 s on 4 vCPUs (AMD EPYC).", "Our DFT code, HSE06 single point with band energies (24 atoms, 40 k-points, bands at 4 k-points): 4.5 min on 32 vCPUs (AMD EPYC).", "Our DFT code, r²SCAN single point with band energies (24 atoms, 48 k-points, bands at 4 k-points): 16 s on 16 vCPUs (AMD EPYC).", "Our DFT code, r²SCAN DFPT Γ-point phonons, permittivity and Born charges with their ground state (24 atoms, 70 k-points, further k-points of its own for the field's response): 5.5 min on 16 vCPUs (AMD EPYC).", "pydefect, finite-size charge corrections, 8 runs: 2 to 4 s each on 4 vCPUs (Intel Xeon), summing to 22 s.", "Its runs, timed or not, include those on the perfect crystal, and any on an element, but not those behind its hull of competing phases."]}}